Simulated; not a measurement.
{"formula": "Tl3HoSb2S6", "space_group": "C2/m", "property": "electric field gradients and quadrupole couplings", "method": {"name": "r²SCAN+rVV10", "program": "our DFT code", "known_error": "In our tests on 74 crystals, 83 quadrupole couplings of various elements lay typically 10% from the measured ones, and within 25% four times in five, though small ones can be far off."}, "notes": ["The gradients are for atoms at rest. Vzz is the tensor's principal value of largest size. A coupling is the size of eQVzz/h, for the isotope's tabulated quadrupole moment Q (Stone, IAEA, INDC(NDS)-0833, 2021). A site's number counts its element's sites in the structure's order.", "Spin–orbit coupling is left out, which can move the gradients at and beside Tl and Sb. In our tests it moved some heavy elements' by next to nothing, and Bi's in Bi₂Se₃ by over half.", "We haven't compared a gradient at Tl1 and Tl2 with measurement, so the known error doesn't cover it.", "Any hyperfine field from the 4f moments of Ho is left out.", "The remaining notes are on the crystal's structure and ground state.", "Ho is calculated as trivalent, with its 4f electrons held in the core, so their moment and levels are left out. Its PAW file is pslibrary's, regenerated with an added f projector that was set by agreement with VASP.", "Without spin–orbit coupling, a narrow gap in r²SCAN+rVV10 of a compound of Sb, Te, Hg or Tl can be too wide as well as too narrow.", "With spin–orbit coupling a gap in r²SCAN+rVV10 is usually too narrow, so it needn't be nearer the real one than the gap without.", "The ground state's values with spin–orbit coupling are our DFT code's without it, plus the changes that VASP finds in r²SCAN, since our DFT code can't add it with our PAW files that hold 4f electrons in the core."], "caution": "The crystal's structure or ground state is in some doubt; see the notes after the results.", "values": {"sites": {"Tl1": {"Vzz_1e21_V_per_m2": -7.93, "asymmetry": 0.4}, "Tl2": {"Vzz_1e21_V_per_m2": -7.94, "asymmetry": 0.22}, "Ho": {"Vzz_1e21_V_per_m2": null}, "Sb": {"Vzz_1e21_V_per_m2": -0.78, "asymmetry": 0.11, "Vzz_axis": "at 56° to its shortest bond (to S)", "isotope": "121Sb", "quadrupole_coupling_size_MHz": 10.2, "highest_NQR_line_MHz": 3.07}, "S1": {"Vzz_1e21_V_per_m2": -6.95, "asymmetry": 0.1, "isotope": "33S", "quadrupole_coupling_size_MHz": 11.7, "highest_NQR_line_MHz": 5.84}, "S2": {"Vzz_1e21_V_per_m2": -6.86, "asymmetry": 0.07, "isotope": "33S", "quadrupole_coupling_size_MHz": 11.5, "highest_NQR_line_MHz": 5.76}}}, "structure": {"cell": {"a": 6.92, "b": 11.99, "c": 7.72, "beta": 107.37}, "sites": [["Tl", "2a", 0, 0, 0], ["Tl", "4g", 0, 0.3341, 0], ["Ho", "2d", 0, 0.5, 0.5], ["Sb", "4h", 0, 0.1666, 0.5], ["S", "4i", 0.2363, 0, 0.7016], ["S", "8j", 0.2326, 0.3348, 0.7028]], "relaxed_in": "r²SCAN+rVV10", "starting_structure": "a calculated one from the Alexandria database"}, "ground_state": {"method": "r²SCAN+rVV10", "program": "our DFT code", "energy_above_hull_meV_per_atom": 26, "magnetic_order_without_4f_moments": "none"}, "notes_on_the_results": {"notes": ["In 10²¹ V/m², Vzz comes out as +5.02 (asymmetry 0.08) at Ho. That isn't given as a value, since the 4f electrons are frozen as a round shell, which leaves out their own gradient.", "By Löwdin's projections, Sb's p orbital along the axis of Vzz holds 0.75 electrons, and the two across it 0.74 each on average. These counts move charge from anions to cations, so they compare only between sites with like neighbours, and to about 0.03 electron. In our tests an imbalance of under 0.2 electron followed the gradient poorly.", "The remaining notes are on the crystal's structure and ground state.", "The ground state's band edges weren't searched for again with spin–orbit coupling, so its gap with that may be too wide."]}, "run_times": {"this_property": ["Our DFT code, r²SCAN+rVV10 single point with electric field gradients (12 atoms, 160 k-points): 24 s on 16 vCPUs (Intel Xeon).", "Our DFT code, r²SCAN+rVV10 single point (12 atoms, 160 k-points): 34 s on 16 vCPUs (Intel Xeon).", "Together these used 15 vCPU-minutes."]}}